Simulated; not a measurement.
{"formula": "KNaOsBr6", "space_group": "P-31c", "property": "magnetic ordering temperature, exchange couplings and magnons", "method": {"name": "r²SCAN+rVV10 fit to collinear orders' energies, with a classical Monte Carlo", "program": "The DFT code and UppASD 6.0.2", "known_error": "On insulators in our tests, it came within a quarter of the measured ordering temperature for 8 of 17, and was mostly too high."}, "notes": ["These values belong to the calculated collinear order, which may well not be the real one, and another order would have others.", "The couplings are from the energies of collinear orders, with the relaxed crystal held. 9 runs were made, in cells of up to 36 atoms. The k-meshes have 16 to 48 points. The order's distortion, which is averaged out of the structure, is left out of these runs too. It lowers the calculated order, so the model can understate that order's stability and its ordering temperature.", "The Curie–Weiss temperature is much rougher than an ordering temperature, and can have the wrong sign where couplings compete.", "With the same couplings, quantum spins S would have mean-field and Curie–Weiss temperatures (S + 1)/S times as large as these classical ones.", "The values leave out spin–orbit coupling.", "The remaining notes are on the crystal's structure and ground state.", "Without a U, the gap in r²SCAN+rVV10 of a compound with moments on an open d shell can be several times too narrow.", "The magnetic orders were compared without spin–orbit coupling, which is strong on Os, and can change which is lowest.", "r²SCAN+rVV10 can choose the wrong magnetic order, or give one to a crystal that really has none."], "caution": "Some of these results are doubtful; see the notes after them.", "structure": {"cell": {"a": 7.178, "c": 12.91}, "sites": [["K", "2b", 0, 0, 0], ["Na", "2c", "1/3", "2/3", 0.25], ["Os", "2d", "2/3", "1/3", 0.25], ["Br", "12i", 0.0446, 0.391, 0.6375]], "relaxed_in": "r²SCAN+rVV10", "starting_structure": "a calculated one from the Alexandria database"}, "values": {"neel_temperature_K": null}, "ground_state": {"method": "r²SCAN+rVV10", "program": "dft", "energy_above_hull_meV_per_atom": 64, "magnetic_order": "antiferromagnetic"}, "notes_on_the_results": {"notes": ["Those differ slightly, which adds to the error of any difference between the runs, and can by itself fail a check.", "The fit is too poor for any of the figures below to be given as a value. Such a misfit comes from couplings of more than two spins, from orbitals that are filled differently in different orders, or from longer couplings than could be fitted.", "They are fitted to E = −Σ J e·e over pairs of unit vectors, so a positive J favours parallel spins. There are 2 couplings, out to 7.7 Å, which take in those of longer bonds. Of the couplings, 1 is too small to tell from none, and taken as none. The fit misses the energies by 1.0 meV per spin, where those energies span 4.2 meV per spin. The spins are Os 2.0 μB, by the orders' net moments.", "The chief couplings in meV, each with the first atom's number of such neighbours and how their spins lie: Os–Os −0.62 (6 at 7.18 Å, 67% opposed).", "All of one atom's couplings add up to: Os +1.23 meV. In such a sum each counts as positive where it favours this order. In the model, parallel spins lie 2.5 meV per spin above this order, with the structure held.", "Cooled in UppASD, the model ends in a spiral or canted state, 0.31 meV per spin below this order. That gain is 33.3% of the cooled state's energy. In that state the Os–Os pairs at 7.18 Å that are parallel in this order have a mean cosine of −0.50, and the Os–Os pairs at 7.18 Å that are opposed in this order have a mean cosine of −0.50. The gain is under twice what the fit misses its own energies by, so it doesn't show which state is really lower.", "In a classical Monte Carlo (UppASD) the cooled state orders at 2.2 K, against 7.1 K in mean field. That state isn't the collinear order that was calculated. In one direction its order has next to no stiffness, since its layers or chains are hardly coupled or since couplings cancel, and a lone layer or chain of such spins never quite orders. So the Monte Carlo's figure is only an estimate: the temperature at which the order spreads across the finite sample that was simulated, or across one of its layers. Whether and where the real crystal orders would depend on its anisotropy and on quantum fluctuations, which are left out. The Curie–Weiss temperature is −14 K for these classical spins.", "The remaining notes are on the crystal's structure and ground state.", "In its magnetic order, a distortion strains the crystal by up to 0.6% and shifts atoms by up to 0.05 Å, which is averaged out in the structure that is given.", "By the formula's charges, its Os has four 5d electrons, and in an octahedron spin–orbit coupling usually leaves such an ion with no moment (J = 0). So the real crystal may well have no moments on Os, and no order of them. In our tests K₂OsBr₆ and Ba₂YIrO₆ kept their moments even with the coupling, though both are really non-magnetic (Warzanowski et al., doi:10.1103/PhysRevB.108.125120, 2023; and Hammerath et al., arXiv:1707.06027, 2017)."]}, "run_times": {"this_property": ["r²SCAN+rVV10 single point, 5 runs (36 atoms, 16 k-points, spin-polarised): 24 to 51 s each on 16 vCPUs (Intel Xeon), summing to 2.8 min.", "r²SCAN+rVV10 single point, 4 runs (spin-polarised): from 15 s (18 atoms, 48 k-points) to 81 s (36 atoms, 32 k-points) on 16 vCPUs, summing to 3.3 min.", "UppASD, classical Heisenberg Monte Carlo temperature scan with the model's ground state (4 spins and 12 couplings per cell, supercells of some thousands of spins): 83 s on 16 vCPUs (AMD EPYC).", "Together these used 2.0 vCPU-hours."]}}